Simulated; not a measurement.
{"formula": "CuTiPS5", "space_group": "P-1", "property": "refractive index and optical absorption", "method": {"name": "r²SCAN+rVV10 by independent particles, moved to HSE06's gap, without excitons, local fields, phonons or spin–orbit coupling", "program": "dft", "known_error": "In our tests on 54 crystals with direct gaps over 1.2 eV, it missed the refractive index measured below the gap by 3% on average, while Abbe numbers were about a quarter too high, and absorption near the edge was often only half the measured."}, "notes": ["Local fields would lower the index and the absorption most for light polarised perpendicular to its layers. In our tests on four layered semiconductors, that index less the one within the layers was 0.2 to 0.6 too high, so a large birefringence may be half the real one, and a small one many times too small or of the wrong sign.", "The onsets share the error of HSE06's gap. In our tests on nine compounds of Cu with an early transition metal, HSE06 was usually too wide, by 0.3 eV on average, and in two such oxides of Ag it was within 0.25.", "The remaining notes are on the crystal's structure and ground state.", "r²SCAN+rVV10 puts Cu's and Ag's filled d levels too high, so such a compound's gap is typically 0.6 to 1.1 eV too narrow, and can close."], "caution": "Some of these results are doubtful; see the notes after them.", "structure": {"cell": {"a": 6.962, "b": 6.861, "c": 14.636, "alpha": 78.11, "beta": 89.94, "gamma": 76.73}, "sites": [["Cu", "2i", 0.0364, 0.3402, 0.3684], ["Cu", "2i", 0.4458, 0.7389, 0.8579], ["Ti", "2i", 0.2268, 0.4994, 0.4999], ["Ti", "2i", 0.2714, 0.5018, 0], ["P", "2i", 0.0648, 0.2145, 0.1527], ["P", "2i", 0.4638, 0.656, 0.6451], ["S", "2i", 0.0073, 0.4676, 0.884], ["S", "2i", 0.0594, 0.2358, 0.5265], ["S", "2i", 0.0939, 0.0833, 0.2867], ["S", "2i", 0.1505, 0.8641, 0.9231], ["S", "2i", 0.2581, 0.5463, 0.33], ["S", "2i", 0.2782, 0.4518, 0.6703], ["S", "2i", 0.3152, 0.1398, 0.0753], ["S", "2i", 0.4121, 0.8914, 0.706], ["S", "2i", 0.4399, 0.7582, 0.5017], ["S", "2i", 0.4767, 0.6053, 0.0976]], "relaxed_in": "r²SCAN+rVV10", "starting_structure": "a calculated one from the Open Quantum Materials Database"}, "values": {"refractive_index_at_long_wavelengths": 2.73, "electronic_permittivity": 7.46, "refractive_index_at_589_nm": 3.4, "refractive_index_at_589_nm_by_polarisation": {"nearly perpendicular to the ac plane": 2.98, "nearly perpendicular to the ab plane": 3.33, "along a": 3.83}, "birefringence_at_long_wavelengths": 0.264, "birefringence_at_589_nm": 0.854, "abbe_number": null, "onset_of_direct_absorption_at_1_per_μm_eV": 1.79, "onset_above_band_gap_eV": 0.39, "onset_of_direct_absorption_at_10_per_μm_eV": 2.21, "direct_absorption_at_589_nm_per_μm": 3.2, "efficiency_of_an_ideal_solar_cell_0.5_μm_thick_by_direct_absorption_percent": 22.4}, "ground_state": {"method": "r²SCAN+rVV10", "program": "dft", "energy_above_hull_meV_per_atom": 0, "magnetic_order": "none"}, "notes_on_the_results": {"notes": ["Every transition is moved up by 0.67 eV, which makes the least direct gap 1.43 eV, as in HSE06. The band gap in HSE06 is 1.40 eV, and without phonons nothing is absorbed between the two.", "The transition across r²SCAN+rVV10's least direct gap, at Γ, is forbidden or nearly so: its Kane energy 2|p|²/m is under 0.01 eV. The first transition at that point whose mean Kane energy is 1 eV or more lies 2.59 eV higher.", "Direct absorption that is under 1 per μm, but can still matter in a thick piece, begins at the least direct gap of 1.43 eV.", "Some polarisation reaches 1 per μm at 1.50 eV, but from 1.57 to 1.73 eV none does, and only at 1.85 eV do they all. The first polarisation lies along a and the last at 35° from a, 36° apart. In between, the strongest absorption falls back to 0.32 per μm, at 1.63 eV.", "Up to 8 eV, the mean ε₂, smoothed by 0.1 eV, has peaks of 7.6 at 3.0 eV and 6.8 at 4.9 eV.", "Light of 589 nm lies above the direct gap, so the index there is the real part of a complex one, which we haven't tested and which can change fast with the wavelength. The mean index rises by 0.1587 from 656 to 486 nm, for an Abbe number of 15.2, which doesn't count, since the crystal absorbs at or near those wavelengths.", "Sunlight (AM1.5G) offers 32.9 mA/cm² above the band gap of 1.40 eV, of which a film 500 nm thick on a mirror, with no reflection at its front, absorbs 22.2. With only the radiative loss of a perfect absorber with that gap, a film's efficiency would be 22.4%.", "A weaker band lies below the main absorption, and the onset at 1 per μm may be either's."]}, "run_times": {"this_property": ["HSE06 single point with band energies (32 atoms, 18 k-points, bands at 7 k-points): 42 s on 32 vCPUs (AMD EPYC).", "r²SCAN+rVV10 single point with independent-particle optics (32 atoms, 50 k-points, 278 bands, k·p interpolation between the k-points): 96 s on 16 vCPUs (AMD EPYC).", "r²SCAN+rVV10 single point with independent-particle optics (32 atoms, 50 k-points, 1 k-point for the optics, 65 empty bands): 67 s on 16 vCPUs (AMD EPYC).", "Together these used 66 vCPU-minutes."]}}